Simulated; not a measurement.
{"formula": "LaPdAuSn2", "space_group": "P2_1/m", "property": "plasma frequency and Fermi velocity", "method": {"name": "r²SCAN", "program": "The DFT code and BoltzTraP2 26.3.1", "known_error": "In our tests on 28 metals, its plasma frequencies missed the measured ones by 13% in the median and were mostly too high, most of all in the magnets Fe and FeSn, at 1.7 and 2.6 times the measured."}, "notes": ["BoltzTraP2 interpolated the bands from 646 irreducible k-points. The sums over the Fermi surface are at 300 K, without spin–orbit coupling. The plasma frequency is Drude's, unscreened. All electrons are taken to have one mean free path λ, which isn't calculated. Correlations that make electrons heavier are left out."], "structure": {"cell": {"a": 4.662, "b": 4.652, "c": 10.811, "beta": 90.6}, "sites": [["La", "2e", 0.2418, 0.25, 0.2464], ["Pd", "2e", 0.2505, 0.25, 0.6219], ["Au", "2e", 0.7748, 0.25, 0.0004], ["Sn", "2e", 0.2724, 0.25, 0.8615], ["Sn", "2e", 0.7483, 0.25, 0.5002]], "relaxed_in": "r²SCAN", "starting_structure": "a calculated one from the Open Quantum Materials Database"}, "values": {"plasma_frequency_eV": 4.81, "rms_fermi_velocity_1e5_m_per_s": 7.54, "resistivity_times_mean_free_path_1e-16_ohm_m2": 16.7, "lowest_plasma_frequency_eV": 3.83, "highest_plasma_frequency_eV": 5.25, "resistivity_times_mean_free_path_along_best_axis_1e-16_ohm_m2": 13.8, "resistivity_times_mean_free_path_along_worst_axis_1e-16_ohm_m2": 27.6}, "ground_state": {"method": "r²SCAN", "program": "dft", "energy_above_hull_meV_per_atom": 0, "magnetic_order": "none"}, "notes_on_the_results": {"notes": ["The plasma frequency is 5.25 eV along b, 5.20 along a and 3.83 along c, with a root mean square of 4.81. On their own k-mesh, these sums have 0.36 states per eV and atom at the Fermi level.", "The resistivity times λ is 13.8 × 10⁻¹⁶ Ω m² along b, 14.1 along a and 27.6 along c, with a harmonic mean of 16.7."]}, "run_times": {"this_property": ["r²SCAN single point with band energies, 5 runs (10 atoms, 196 k-points): from 9 s (bands at 88 k-points) to 39 s (bands at 241 k-points) on 16 vCPUs, summing to 1.9 min.", "BoltzTraP2, band interpolation and Boltzmann transport, 3 runs (10 atoms, 6 bands): from 7 s (88 irreducible k-points) to 10 s (646 irreducible k-points) on 4 vCPUs (Intel Xeon), summing to 25 s.", "Together these used 33 vCPU-minutes."]}}